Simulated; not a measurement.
{"formula": "Zn4TeSe3", "space_group": "R3m", "property": "quasiparticle band gap", "method": {"name": "G₀W₀ from r²SCAN, without phonons or spin–orbit coupling, but for the values that name the coupling", "program": "dft", "known_error": "In our tests on 16 semiconductors with heavy atoms, none an oxide, G₀W₀ from r²SCAN missed the measured band gap by 0.2 eV on average without spin–orbit coupling, and by 0.13 with it."}, "notes": ["For the gap with spin–orbit coupling, each band edge is moved as the coupling moves it in r²SCAN.", "The DFT code gives the quasiparticle levels, and our own scripts extrapolate them in plane waves and k-points and interpolate them onto a denser mesh of k-points."], "values": {"band_gap_eV": 1.82, "gap_type": "direct", "valence_top_at": "Γ", "conduction_bottom_at": "Γ", "least_direct_gap_eV": 1.82, "numerical_error_eV": 0.06, "quasiparticle_weight_at_valence_top": 0.79, "quasiparticle_weight_at_conduction_bottom": 0.81, "gap_between_the_same_states_in_r²SCAN_eV": 1.05, "gap_between_the_same_states_with_bare_exchange_eV": 6.9, "band_gap_with_spin_orbit_eV": 1.55, "least_direct_gap_with_spin_orbit_eV": 1.55}, "structure": {"cell": {"a": 4.07, "c": 39.843}, "sites": [["Zn", "3a", 0, 0, 0], ["Zn", "3a", 0, 0, 0.2418], ["Zn", "3a", 0, 0, 0.4943], ["Zn", "3a", 0, 0, 0.7469], ["Te", "3a", 0, 0, 0.3077], ["Se", "3a", 0, 0, 0.061], ["Se", "3a", 0, 0, 0.5557], ["Se", "3a", 0, 0, 0.8083]], "relaxed_in": "r²SCAN+rVV10", "starting_structure": "a calculated one from the Alexandria database"}, "ground_state": {"method": "r²SCAN+rVV10", "program": "dft", "energy_above_hull_meV_per_atom": 23, "band_gap_eV": 1.01, "band_gap_with_spin_orbit_eV": 0.74, "magnetic_order": "none"}, "notes_on_the_results": {"notes": ["G₀W₀ starts from r²SCAN without rVV10, whose gap on this structure is 1.05 eV.", "On 64 k-points, with the screening and the empty bands cut off at 100 eV, G₀W₀'s gap is an unconverged 1.85 eV. Extrapolating the mesh, from 25 and 64 points, changes that by +0.04 eV. Extrapolating the basis, by runs with harder PAW files and cutoffs of up to 260 eV on a coarser mesh, and by a remainder that is fitted to higher cutoffs in small cells, changes it by −0.07 eV. The numerical error is about ±0.06 eV, mostly from the basis."]}, "run_times": {"this_property": ["G₀W₀@r²SCAN quasiparticle energies with their ground state, 5 runs (8 atoms): from 8 s (4 k-points, 489 bands, 100 eV screening cutoff) to 78 s (4 k-points, 1,885 bands, 260 eV screening cutoff) on 4 vCPUs, summing to 2.5 min.", "G₀W₀@r²SCAN quasiparticle energies with their ground state (8 atoms, 64 k-points, 489 bands, 100 eV screening cutoff): 23 s on 16 vCPUs (AMD EPYC).", "r²SCAN+rVV10 single point with band energies (8 atoms, 64 k-points, bands at 12 k-points): 9 s on 4 vCPUs (Intel Xeon 6975P-C).", "r²SCAN single point, 2 runs (8 atoms): 8 s (64 k-points) and 9 s (256 k-points) on 4 vCPUs.", "r²SCAN single point with band energies, 2 runs (8 atoms, 64 k-points): 7 s (bands at 3 k-points) and 22 s (bands at 48 k-points) on 4 vCPUs (Intel Xeon).", "r²SCAN+SOC single point with band energies (8 atoms, 64 k-points, with a search for the band edges over many further k-points): 31 s on 4 vCPUs (Intel Xeon 6975P-C).", "Together these used 22 vCPU-minutes."]}}